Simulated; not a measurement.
{"formula": "TaNbCSe2", "space_group": "P3m1", "property": "optical response and colour of a metal", "method": {"name": "r²SCAN+rVV10", "program": "dft", "known_error": "In our tests on 21 metals, its reflectance near 633 nm missed the measured one by 4 percentage points in the median, but by 19 to 28 in copper, TiN and AuAl₂, and in an earlier test by 38 in VN."}, "notes": ["The spectrum is that of independent particles, without local fields or spin–orbit coupling. The free electrons' damping isn't calculated, but taken as 0.1 eV. The transitions between bands are smeared by 0.1 eV, and their lifetimes, which would smooth peaks and dips, are left out.", "A reflectance is a flat surface's at normal incidence, and the colour is that of its mirror reflection in daylight. They and ε are means over polarisations. The film is free-standing and has that mean ε, and the sunlight is AM1.5G. The sphere is far smaller than the wavelength, and a value for a range is a mean over photon energy. The dip is the lowest clear local minimum from 390 to 750 nm, and its place is only rough.", "Local fields would change ε most for light polarised perpendicular to its layers.", "The lowest plasmon is taken as the first energy at which ε₁ rises through zero with an ε₂ under 2, or under 5 if that zero is sharp. The strongest peak of energy loss can lie far higher. Over 8 eV ε₁ often grazes zero, so the plasmon can be many eV wide, and another zero could have counted. Its energy hasn't been tested against measurement."], "structure": {"cell": {"a": 3.321, "c": 9.068}, "sites": [["Ta", "1a", 0, 0, 0], ["Nb", "1b", "1/3", "2/3", 0.2549], ["C", "1c", "2/3", "1/3", 0.124], ["Se", "1a", 0, 0, 0.4518], ["Se", "1b", "1/3", "2/3", 0.8042]], "relaxed_in": "r²SCAN+rVV10", "starting_structure": "a calculated one from the Open Quantum Materials Database"}, "values": {"unscreened_plasma_energy_of_free_electrons_eV": 3.15, "least_unscreened_plasma_energy_over_polarisations_eV": 0.76, "polarisation_of_plasmon_and_onset": "across c", "lowest_plasmon_eV": 21.82, "interband_onset_eV": null, "reflectance_percent": {"450 nm": 37, "550 nm": 34, "633 nm": 42, "650 nm": 45}, "permittivity_at_633_nm": {"ε1": 8.0, "ε2": 8.4}, "dip_in_reflectance": {"wavelength_nm": 510, "reflectance_percent": 33}, "interband_ε2": {"0.5 eV": 32, "0.75 eV": 35, "1 eV": 29, "1.25 eV": 12, "1.5 eV": 9.3, "2 eV": 8.9, "3 eV": 13, "5 eV": 11}, "colour_CIELAB": {"L*": 66, "a*": 7, "b*": -2, "C*": 7}, "sunlight_absorbed_by_an_opaque_piece_percent": 52, "daylight_through_a_10_nm_film_percent": 42, "width_of_hyperbolic_range_eV": 0.0, "absorption_of_a_small_sphere_in_water_um2_per_um3": {"400 to 700 nm": 13, "700 to 1350 nm": 6.2}, "mean_interband_ε2_from_800_to_2500_nm": 24}, "ground_state": {"method": "r²SCAN+rVV10", "program": "dft", "energy_above_hull_meV_per_atom": 0, "magnetic_order": "none"}, "notes_on_the_results": {"notes": ["The free electrons' plasma energy is 3.15 eV (3.8 across c and 0.8 along c). The plasmon is given for light polarised across c, where the crystal conducts best. That polarisation's ε₁ first rises through zero at 2.01 eV, but with an ε₂ of 6.7 that is too damped to count as a plasmon. The lowest zero that is sharp, or has little loss, is the plasmon at 21.82 eV.", "Up to 8 eV, the mean ε₂ of the transitions between bands has local peaks of 35 at 0.8 eV, 13 at 3.2 eV and 19 at 4.1 eV. For light polarised across c, the ε₂ of the transitions between bands is already over 1 at 0.3 eV, the lowest energy that is looked at, so no onset is given. A clear window, in which it stays under 1 just above the plasmon, is looked for only where the plasmon lies under 5 eV.", "At 633 nm, by axis, ε is −0.95 + 7.2i across c and 26 + 11i along c. Depending on the polarisation, it reflects 40% across c and 47% along c, a contrast of 7 points.", "Between 0.5 and 5 eV, a small sphere of it in water absorbs with its most prominent peak at 1.98 eV, where its cross-section for each volume is 18 μm² per μm³ and ε is −0.54 + 7.0i for the polarisation that absorbs most. By 5 eV that cross-section has risen further, to 45. The sphere's plasmon needs ε₁ near −3.5 and a small ε₂.", "From 0.3 eV, the lowest energy that is looked at, to 2.00 eV, ε₁ is negative for one polarisation and positive for another, and that is the widest of several such stretches. But to count as hyperbolic it has to be larger in size than ε₂ in both, and no such range is 0.05 eV wide. Within that stretch it comes nearest at 0.30 eV, where ε is −87 + 88i across c and 14 + 5.0i along c."]}, "run_times": {"this_property": ["r²SCAN+rVV10 single point with independent-particle optics (5 atoms, 845 k-points, 37 empty bands): 25 min on 4 vCPUs (AMD EPYC)."]}}